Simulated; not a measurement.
{"subject": "A step of wet etching: the Si–N bond of Si(SiH₃)(NH₂)₂–NHSiH₃, attacked in water by HF, with 3 further water molecules", "context": "The cluster is a free molecule that stands for one site of silicon-rich nitride, with no lattice to hold it. The etchant is met in dilute HF. Clusters and etchants are crossed systematically, so this needn't be a workable etch, and one step's rate isn't a film's etch rate.", "cluster_smiles": "N[Si:1](N)([SiH3])[NH:2][SiH3]", "etchant_smiles": "[FH:3]", "numbered_atoms": "1 is the centre, 2 leaves it, and 3 or an atom like it attacks. Protons on N, O, S and halogens are free to move, so the names are of the starting forms.", "total_charge": 0, "method": {"search": "A learned potential (OrbMol-v2), with a correction for the solvent that we fitted to DFT, searched at random for the complexes, intermediates and saddles, with protons passing directly or by way of the other molecules. It kept only paths on which the named etchant breaks the named bond, though a water may bind the centre too, and which leave the cluster's other bonds whole. So an attack by another of the molecules, on another bond or on a capping group may be faster. Most of that search ran on a quicker network that we taught to copy the potential, which then refined the lowest. All structures are closed shells, so no path by way of radicals, or of the solid's own electrons and holes, was searched.", "structures_and_vibrations": "B3LYP-D4 in PySCF, in a C-PCM continuum of water with SMD's radii (but at least 2 Å for metals), then converged the lowest candidates, followed each saddle downhill to both its ends by relaxations in short steps, and gave the vibrations, by differences of its forces. Its basis is def2-SVP on H to F, and def2-TZVP on heavier atoms without the main groups' f functions, with diffuse functions on N, chalcogens and halogens. Every structure, vibration and energy here is from DFT or beyond. ", "energies": "Final energies are single points by PySCF, in the def2-TZVPD basis with density fitting, in SMD's continuum of water at 25 °C, with SMD18's radii for Br and I and at least 2 Å for each metal. Elements past Kr have def2's scalar-relativistic core potentials, and there is no other relativity, no spin–orbit coupling and no counterpoise correction. The second continuum is C-PCM, with 1.2 times the van der Waals radii (1.32 Å for H, and at least 2.4 Å for metals) and no surface tensions. The values in a vacuum are on the same structures. There most ions with two or more negative charges don't bind their last electrons, which only the basis holds in. CCSD(T) is a composite estimate of its basis limit in a vacuum, with ωB97M-V's solvation energy added: Hartree–Fock in quadruple zeta, MP2's correlation extrapolated from triple and quadruple zeta (both by PySCF), and Psi4's DLPNO-CCSD(T) less its local MP2 in triple zeta, with its normal cut-offs, but for a tight one on pairs and looser ones on triples. The bases are jun-cc-pV(n+d)Z for H, B to F and Al to Cl, cc-pwCVnZ for the d block, and aug-cc-pwCVnZ less its highest diffuse shell for the heavier p block, with core potentials from Cu on. The d block's outer cores and the heavier p block's d shells are correlated, and other cores are frozen. On 14 small reactions of ours, the local approximation was 0.014 eV (0.6% of their mean size) from canonical CCSD(T) on average, and at most 0.04 eV (3%), and bound every complex a little too weakly.", "charges_and_bond_orders": "Charges, Wiberg's bond orders (both in intrinsic atomic orbitals) and frontier levels are ωB97M-V's in SMD. Atoms are numbered by their lines in that point's own structure, and angles are in degrees.", "free_energies": "A free energy adds to each method's energy the zero-point and thermal terms of a rigid rotor and harmonic oscillator, with Grimme's free-rotor entropy for soft modes, at 1 mol/L. Each state is the lowest arrangement that was found for it, with no symmetry number or entropy of conformers, so values are for one bond. Changes of conformer and of hydrogen bonds, the moves of protons away from an intermediate's centre or within the reactants' and products' complexes, and a metal's uptake of water are all taken to be fast.", "barriers_and_rates": "The barrier is the largest rise in free energy along the path, from the separate reactants, their complex, or any intermediate that is reached before that rise's top. B3LYP-D4, with estimated thermal terms, judges which minima off the path are so reached. But where such a minimum seemed deep enough to raise the barrier, and its way in lay within about 30 kJ/mol of that top, ωB97M-V at 25 °C settles it for all methods. Every method's barrier is along the path that is lowest by ωB97M-V, which needn't be its own lowest. Rates are Eyring's, with no tunnelling or recrossing. The continuum is that of pure water at 25 °C at every temperature, which is a rough stand-in for a hot or concentrated bath, and its own entropy is counted in the energy. Bringing molecules together costs a gas's entropy here, so a barrier from the separate reactants probably grows too fast with temperature, by roughly 15 kJ/mol in 100 K, and these rates give no reliable activation energy."}, "known_errors": "These calculations missed their check against measurements, in every method. On 31 measured rates of molecules in water, ωB97M-V's barriers are 13 kJ/mol (17%) off on average, which is over a hundredfold in rate. It orders 49 of 53 clearly different pairs of molecules' rates rightly, but its differences are about as far off as the measured ones are large. Against 19 etch rates of Si, Ge and their compounds, each taken as one site's barrier, it's 27 kJ/mol (30%) off, and orders only 16 of 21 clear pairs rightly, so it doesn't predict selectivities. Its 22 activation energies are 30 kJ/mol (51%) too low on average. No molecule tested an oxidation, fluoride's attack on Si, or any bond of Si or Ge but Si–O, and nothing tested HfO₂, ZrO₂, a low-k film or any III–V compound but AlN. For Si–N bonds, ωB97M-V's barriers are 38 kJ/mol (40%) too low on average against six etch rates of silicon nitride, and they wrongly make it faster than silica in dilute HF. In our own tests, three new searches in place of the one, with an earlier and less thorough way of following them up, moved 102 barriers by 4 kJ/mol (6%) on average, 13 of them by over 10, and by at most 26. Converging and vibrating the structures again in a triple-zeta basis on every atom moved 21 smaller cases' barriers by 1.2 kJ/mol (1.4%) on average, and by at most 4. The forces leave out the grid's response. Adding it, on a finer grid, moved 34 structures' free energies by 0.3 kJ/mol on average (0.4% of a typical barrier), and by at most 3.", "separate_reactants": {"about": "The zero of every level is the cluster alone at 1 mol/L, and the etchant together with its waters at 1 mol/L, each in the continuum.", "cluster": {"centre": "Si2", "centre's_charge": 1.38, "centre's_neighbours": [{"atoms": "Si2–N5", "group": "NH(Si), which leaves", "length_ang": 1.729, "bond_order": 0.77, "charge": -1.19, "hydrogen_bonds_accepted": 0}, {"atoms": "Si2–N1", "group": "NH₂", "length_ang": 1.723, "bond_order": 0.83, "charge": -1.04, "hydrogen_bonds_accepted": 0, "angle_from_the_leaving_atom": 106}, {"atoms": "Si2–N3", "group": "NH₂", "length_ang": 1.726, "bond_order": 0.81, "charge": -1.04, "hydrogen_bonds_accepted": 0, "angle_from_the_leaving_atom": 103}, {"atoms": "Si2–Si4", "group": "SiH₃", "length_ang": 2.352, "bond_order": 0.91, "charge": 0.29, "angle_from_the_leaving_atom": 114}], "highest_filled_eV": -9.149, "lowest_empty_eV": 0.913}, "etchant_with_its_waters": {"molecules": "HF + 3 H₂O", "highest_filled_eV": -11.694}}, "mechanism": "associative: the centre takes a new group, and the bond breaks afterwards", "lowest_path_found": [{"point": "saddle 1", "what": "Between the two ends of its descents, Si2–F7 forms.", "unstable_mode_per_cm": "95i", "that_mode_mostly_changes": ["Si2–F7"], "free_energy_at_25_C_kJ_per_mol": {"ωB97M-V": 3.8, "PBE0-D3(BJ)": 10.6, "r²SCAN-D4": 5.3, "LC-ωPBE-D3(BJ)": 5.5, "ωB97M-V in C-PCM": 13.2}, "energy_without_thermal_terms_by_ωB97M-V_kJ_per_mol": -58.5, "centre": "Si2", "centre's_charge": 1.37, "centre's_neighbours": [{"atoms": "Si2–N5", "group": "NH(Si), which leaves", "length_ang": 1.72, "bond_order": 0.81, "charge": -1.17, "hydrogen_bonds_accepted": 0}, {"atoms": "Si2–N1", "group": "NH₃", "length_ang": 1.874, "bond_order": 0.54, "charge": -0.77, "hydrogen_bonds_accepted": 0, "angle_from_the_leaving_atom": 108}, {"atoms": "Si2–N3", "group": "NH₂", "length_ang": 1.742, "bond_order": 0.8, "charge": -1.04, "hydrogen_bonds_accepted": 0, "angle_from_the_leaving_atom": 101}, {"atoms": "Si2–Si4", "group": "SiH₃", "length_ang": 2.334, "bond_order": 0.93, "charge": 0.35, "angle_from_the_leaving_atom": 124}, {"atoms": "Si2–F7", "group": "F", "length_ang": 2.181, "bond_order": 0.2, "charge": -0.66, "hydrogen_bonds_accepted": 2, "angle_from_the_leaving_atom": 84}]}, {"point": "intermediate 1", "what": "an adduct", "molecules": "Si₃H₁₂N₃F + 3 H₂O", "free_energy_at_25_C_kJ_per_mol": {"ωB97M-V": -46.6, "PBE0-D3(BJ)": -42.9, "r²SCAN-D4": -49.1, "LC-ωPBE-D3(BJ)": -46.2, "ωB97M-V in C-PCM": -38.1}, "energy_without_thermal_terms_by_ωB97M-V_kJ_per_mol": -117.2, "centre": "Si2", "centre's_charge": 1.42, "centre's_neighbours": [{"atoms": "Si2–N5", "group": "NH(Si), which leaves", "length_ang": 1.737, "bond_order": 0.77, "charge": -1.17, "hydrogen_bonds_accepted": 0}, {"atoms": "Si2–N1", "group": "NH₃", "length_ang": 2.039, "bond_order": 0.41, "charge": -0.77, "hydrogen_bonds_accepted": 0, "angle_from_the_leaving_atom": 89}, {"atoms": "Si2–N3", "group": "NH₂", "length_ang": 1.751, "bond_order": 0.76, "charge": -1.0, "hydrogen_bonds_accepted": 1, "angle_from_the_leaving_atom": 120}, {"atoms": "Si2–Si4", "group": "SiH₃", "length_ang": 2.353, "bond_order": 0.89, "charge": 0.3, "angle_from_the_leaving_atom": 119}, {"atoms": "Si2–F7", "group": "F", "length_ang": 1.759, "bond_order": 0.43, "charge": -0.61, "hydrogen_bonds_accepted": 1, "angle_from_the_leaving_atom": 90}]}, {"point": "saddle 2", "what": "Between the two ends of its descents, H22 moves from O10 to N3 and H24 moves from O8 to O10.", "unstable_mode_per_cm": "865i", "that_mode_mostly_changes": ["O10–H24", "O8–H24"], "free_energy_at_25_C_kJ_per_mol": {"ωB97M-V": -0.7, "PBE0-D3(BJ)": -7.9, "r²SCAN-D4": -18.1, "LC-ωPBE-D3(BJ)": -6.5, "ωB97M-V in C-PCM": 5.7}, "energy_without_thermal_terms_by_ωB97M-V_kJ_per_mol": -63.8, "note": "By ωB97M-V, with the thermal terms, it lies under a neighbouring minimum, and so is no barrier from that side.", "centre": "Si2", "centre's_charge": 1.42, "centre's_neighbours": [{"atoms": "Si2–N5", "group": "NH(Si), which leaves", "length_ang": 1.718, "bond_order": 0.83, "charge": -1.17, "hydrogen_bonds_accepted": 0}, {"atoms": "Si2–N1", "group": "NH₃", "length_ang": 1.996, "bond_order": 0.45, "charge": -0.79, "hydrogen_bonds_accepted": 0, "angle_from_the_leaving_atom": 90}, {"atoms": "Si2–N3", "group": "NH₃", "length_ang": 1.857, "bond_order": 0.58, "charge": -0.8, "hydrogen_bonds_accepted": 0, "angle_from_the_leaving_atom": 117}, {"atoms": "Si2–Si4", "group": "SiH₃", "length_ang": 2.351, "bond_order": 0.91, "charge": 0.32, "angle_from_the_leaving_atom": 126}, {"atoms": "Si2–F7", "group": "F", "length_ang": 1.736, "bond_order": 0.46, "charge": -0.64, "hydrogen_bonds_accepted": 0, "angle_from_the_leaving_atom": 91}], "other_changing_bonds": [{"atoms": "N3–H22", "length_ang": 1.098, "bond_order": 0.67}, {"atoms": "O8–H24", "length_ang": 1.194, "bond_order": 0.45}, {"atoms": "O10–H22", "length_ang": 1.553, "bond_order": 0.19}, {"atoms": "O10–H24", "length_ang": 1.232, "bond_order": 0.42}]}, {"point": "intermediate 2", "what": "an adduct", "molecules": "Si₃H₁₃N₃F⁺ + OH⁻ + 2 H₂O", "free_energy_at_25_C_kJ_per_mol": {"ωB97M-V": 1.9, "PBE0-D3(BJ)": -3.0, "r²SCAN-D4": -11.3, "LC-ωPBE-D3(BJ)": -2.3, "ωB97M-V in C-PCM": 8.0}, "energy_without_thermal_terms_by_ωB97M-V_kJ_per_mol": -70.6, "centre": "Si2", "centre's_charge": 1.41, "centre's_neighbours": [{"atoms": "Si2–N5", "group": "NH(Si), which leaves", "length_ang": 1.717, "bond_order": 0.84, "charge": -1.17, "hydrogen_bonds_accepted": 0}, {"atoms": "Si2–N1", "group": "NH₃", "length_ang": 1.976, "bond_order": 0.47, "charge": -0.8, "hydrogen_bonds_accepted": 0, "angle_from_the_leaving_atom": 91}, {"atoms": "Si2–N3", "group": "NH₃", "length_ang": 1.874, "bond_order": 0.56, "charge": -0.78, "hydrogen_bonds_accepted": 0, "angle_from_the_leaving_atom": 117}, {"atoms": "Si2–Si4", "group": "SiH₃", "length_ang": 2.351, "bond_order": 0.91, "charge": 0.33, "angle_from_the_leaving_atom": 127}, {"atoms": "Si2–F7", "group": "F", "length_ang": 1.738, "bond_order": 0.45, "charge": -0.64, "hydrogen_bonds_accepted": 0, "angle_from_the_leaving_atom": 91}]}, {"point": "saddle 3", "what": "Between the two ends of its descents, Si2–O10 forms.", "unstable_mode_per_cm": "115i", "that_mode_mostly_changes": ["Si2–O10"], "free_energy_at_25_C_kJ_per_mol": {"ωB97M-V": 25.9, "PBE0-D3(BJ)": 29.3, "r²SCAN-D4": 16.1, "LC-ωPBE-D3(BJ)": 26.1, "ωB97M-V in C-PCM": 32.1}, "energy_without_thermal_terms_by_ωB97M-V_kJ_per_mol": -51.1, "centre": "Si2", "centre's_charge": 1.42, "centre's_neighbours": [{"atoms": "Si2–N5", "group": "NH(Si), which leaves", "length_ang": 1.745, "bond_order": 0.74, "charge": -1.19, "hydrogen_bonds_accepted": 0}, {"atoms": "Si2–N1", "group": "NH₃", "length_ang": 1.903, "bond_order": 0.53, "charge": -0.74, "hydrogen_bonds_accepted": 0, "angle_from_the_leaving_atom": 104}, {"atoms": "Si2–N3", "group": "NH₃", "length_ang": 1.994, "bond_order": 0.46, "charge": -0.78, "hydrogen_bonds_accepted": 0, "angle_from_the_leaving_atom": 92}, {"atoms": "Si2–Si4", "group": "SiH₃", "length_ang": 2.341, "bond_order": 0.91, "charge": 0.33, "angle_from_the_leaving_atom": 114}, {"atoms": "Si2–F7", "group": "F", "length_ang": 1.717, "bond_order": 0.48, "charge": -0.63, "hydrogen_bonds_accepted": 0, "angle_from_the_leaving_atom": 93}, {"atoms": "Si2–O10", "group": "OH", "length_ang": 2.663, "bond_order": 0.12, "charge": -0.93, "hydrogen_bonds_accepted": 2, "angle_from_the_leaving_atom": 173}]}, {"point": "intermediate 3", "what": "an adduct", "molecules": "Si₃H₁₄N₃OF + 2 H₂O", "free_energy_at_25_C_kJ_per_mol": {"ωB97M-V": -46.9, "PBE0-D3(BJ)": -40.2, "r²SCAN-D4": -50.5, "LC-ωPBE-D3(BJ)": -45.6, "ωB97M-V in C-PCM": -40.1}, "energy_without_thermal_terms_by_ωB97M-V_kJ_per_mol": -129.7, "centre": "Si2", "centre's_charge": 1.47, "centre's_neighbours": [{"atoms": "Si2–N5", "group": "NH(Si), which leaves", "length_ang": 1.816, "bond_order": 0.62, "charge": -1.16, "hydrogen_bonds_accepted": 1}, {"atoms": "Si2–N1", "group": "NH₃", "length_ang": 2.031, "bond_order": 0.41, "charge": -0.75, "hydrogen_bonds_accepted": 0, "angle_from_the_leaving_atom": 90}, {"atoms": "Si2–N3", "group": "NH₃", "length_ang": 2.002, "bond_order": 0.43, "charge": -0.75, "hydrogen_bonds_accepted": 0, "angle_from_the_leaving_atom": 92}, {"atoms": "Si2–Si4", "group": "SiH₃", "length_ang": 2.43, "bond_order": 0.81, "charge": 0.2, "angle_from_the_leaving_atom": 174}, {"atoms": "Si2–F7", "group": "F", "length_ang": 1.751, "bond_order": 0.45, "charge": -0.64, "hydrogen_bonds_accepted": 0, "angle_from_the_leaving_atom": 88}, {"atoms": "Si2–O10", "group": "OH", "length_ang": 1.759, "bond_order": 0.57, "charge": -0.9, "hydrogen_bonds_accepted": 1, "angle_from_the_leaving_atom": 90}]}, {"point": "saddle 4", "what": "Between the two ends of its descents, H25 moves from O9 to N5.", "unstable_mode_per_cm": "799i", "that_mode_mostly_changes": ["O9–H25", "N5–H25"], "free_energy_at_25_C_kJ_per_mol": {"ωB97M-V": -19.1, "PBE0-D3(BJ)": -20.0, "r²SCAN-D4": -32.9, "LC-ωPBE-D3(BJ)": -23.6, "ωB97M-V in C-PCM": -11.1}, "energy_without_thermal_terms_by_ωB97M-V_kJ_per_mol": -90.3, "note": "By ωB97M-V, with the thermal terms, it lies under a neighbouring minimum, and so is no barrier from that side.", "centre": "Si2", "centre's_charge": 1.47, "centre's_neighbours": [{"atoms": "Si2–N5", "group": "NH₂(Si), which leaves", "length_ang": 1.942, "bond_order": 0.51, "charge": -1.02, "hydrogen_bonds_accepted": 0}, {"atoms": "Si2–N1", "group": "NH₃", "length_ang": 1.968, "bond_order": 0.47, "charge": -0.76, "hydrogen_bonds_accepted": 0, "angle_from_the_leaving_atom": 88}, {"atoms": "Si2–N3", "group": "NH₃", "length_ang": 1.986, "bond_order": 0.43, "charge": -0.76, "hydrogen_bonds_accepted": 0, "angle_from_the_leaving_atom": 87}, {"atoms": "Si2–Si4", "group": "SiH₃", "length_ang": 2.406, "bond_order": 0.82, "charge": 0.21, "angle_from_the_leaving_atom": 94}, {"atoms": "Si2–F7", "group": "F", "length_ang": 1.725, "bond_order": 0.47, "charge": -0.63, "hydrogen_bonds_accepted": 0, "angle_from_the_leaving_atom": 90}, {"atoms": "Si2–O10", "group": "OH", "length_ang": 1.749, "bond_order": 0.58, "charge": -0.95, "hydrogen_bonds_accepted": 0, "angle_from_the_leaving_atom": 173}], "other_changing_bonds": [{"atoms": "N5–H25", "length_ang": 1.216, "bond_order": 0.51}, {"atoms": "O9–H25", "length_ang": 1.312, "bond_order": 0.35}]}, {"point": "intermediate 4", "what": "an adduct", "molecules": "Si₃H₁₅N₃OF⁺ + OH⁻ + H₂O", "free_energy_at_25_C_kJ_per_mol": {"ωB97M-V": -12.6, "PBE0-D3(BJ)": -11.6, "r²SCAN-D4": -22.5, "LC-ωPBE-D3(BJ)": -16.6, "ωB97M-V in C-PCM": -3.0}, "energy_without_thermal_terms_by_ωB97M-V_kJ_per_mol": -94.2, "centre": "Si2", "centre's_charge": 1.47, "centre's_neighbours": [{"atoms": "Si2–N5", "group": "NH₂(Si), which leaves", "length_ang": 2.008, "bond_order": 0.45, "charge": -0.96, "hydrogen_bonds_accepted": 0}, {"atoms": "Si2–N1", "group": "NH₃", "length_ang": 1.966, "bond_order": 0.47, "charge": -0.77, "hydrogen_bonds_accepted": 0, "angle_from_the_leaving_atom": 87}, {"atoms": "Si2–N3", "group": "NH₃", "length_ang": 1.958, "bond_order": 0.46, "charge": -0.77, "hydrogen_bonds_accepted": 0, "angle_from_the_leaving_atom": 85}, {"atoms": "Si2–Si4", "group": "SiH₃", "length_ang": 2.401, "bond_order": 0.83, "charge": 0.22, "angle_from_the_leaving_atom": 93}, {"atoms": "Si2–F7", "group": "F", "length_ang": 1.721, "bond_order": 0.47, "charge": -0.63, "hydrogen_bonds_accepted": 0, "angle_from_the_leaving_atom": 89}, {"atoms": "Si2–O10", "group": "OH", "length_ang": 1.739, "bond_order": 0.6, "charge": -0.95, "hydrogen_bonds_accepted": 0, "angle_from_the_leaving_atom": 173}]}, {"point": "saddle 5", "what": "Between the two ends of its descents, H13 moves from N1 to O8.", "unstable_mode_per_cm": "1012i", "that_mode_mostly_changes": ["N1–H13", "O8–H13"], "free_energy_at_25_C_kJ_per_mol": {"ωB97M-V": -9.1, "PBE0-D3(BJ)": -9.1, "r²SCAN-D4": -22.1, "LC-ωPBE-D3(BJ)": -12.3, "ωB97M-V in C-PCM": -0.7}, "energy_without_thermal_terms_by_ωB97M-V_kJ_per_mol": -83.2, "centre": "Si2", "centre's_charge": 1.47, "centre's_neighbours": [{"atoms": "Si2–N5", "group": "NH₂(Si), which leaves", "length_ang": 2.043, "bond_order": 0.42, "charge": -0.94, "hydrogen_bonds_accepted": 0}, {"atoms": "Si2–N1", "group": "NH₂", "length_ang": 1.876, "bond_order": 0.57, "charge": -0.88, "hydrogen_bonds_accepted": 1, "angle_from_the_leaving_atom": 87}, {"atoms": "Si2–N3", "group": "NH₃", "length_ang": 2.002, "bond_order": 0.42, "charge": -0.75, "hydrogen_bonds_accepted": 0, "angle_from_the_leaving_atom": 85}, {"atoms": "Si2–Si4", "group": "SiH₃", "length_ang": 2.404, "bond_order": 0.82, "charge": 0.21, "angle_from_the_leaving_atom": 92}, {"atoms": "Si2–F7", "group": "F", "length_ang": 1.738, "bond_order": 0.46, "charge": -0.64, "hydrogen_bonds_accepted": 0, "angle_from_the_leaving_atom": 87}, {"atoms": "Si2–O10", "group": "OH", "length_ang": 1.738, "bond_order": 0.6, "charge": -0.95, "hydrogen_bonds_accepted": 0, "angle_from_the_leaving_atom": 173}], "other_changing_bonds": [{"atoms": "N1–H13", "length_ang": 1.284, "bond_order": 0.45}, {"atoms": "O8–H13", "length_ang": 1.229, "bond_order": 0.42}]}, {"point": "intermediate 5", "what": "an adduct", "molecules": "Si₃H₁₄N₃OF + 2 H₂O", "free_energy_at_25_C_kJ_per_mol": {"ωB97M-V": -19.6, "PBE0-D3(BJ)": -11.1, "r²SCAN-D4": -22.2, "LC-ωPBE-D3(BJ)": -17.7, "ωB97M-V in C-PCM": -10.3}, "energy_without_thermal_terms_by_ωB97M-V_kJ_per_mol": -102.5, "centre": "Si2", "centre's_charge": 1.47, "centre's_neighbours": [{"atoms": "Si2–N5", "group": "NH₂(Si), which leaves", "length_ang": 2.063, "bond_order": 0.39, "charge": -0.92, "hydrogen_bonds_accepted": 0}, {"atoms": "Si2–N1", "group": "NH₂", "length_ang": 1.813, "bond_order": 0.64, "charge": -0.98, "hydrogen_bonds_accepted": 1, "angle_from_the_leaving_atom": 89}, {"atoms": "Si2–N3", "group": "NH₃", "length_ang": 2.021, "bond_order": 0.42, "charge": -0.75, "hydrogen_bonds_accepted": 0, "angle_from_the_leaving_atom": 176}, {"atoms": "Si2–Si4", "group": "SiH₃", "length_ang": 2.424, "bond_order": 0.81, "charge": 0.2, "angle_from_the_leaving_atom": 89}, {"atoms": "Si2–F7", "group": "F", "length_ang": 1.75, "bond_order": 0.45, "charge": -0.64, "hydrogen_bonds_accepted": 0, "angle_from_the_leaving_atom": 88}, {"atoms": "Si2–O10", "group": "OH", "length_ang": 1.754, "bond_order": 0.58, "charge": -0.9, "hydrogen_bonds_accepted": 1, "angle_from_the_leaving_atom": 92}]}, {"point": "saddle 6", "what": "Between the two ends of its descents, Si2–N5 breaks.", "unstable_mode_per_cm": "71i", "that_mode_mostly_changes": ["Si2–N5"], "free_energy_at_25_C_kJ_per_mol": {"ωB97M-V": -19.9, "PBE0-D3(BJ)": -10.1, "r²SCAN-D4": -20.3, "LC-ωPBE-D3(BJ)": -15.5, "ωB97M-V in C-PCM": -12.8}, "energy_without_thermal_terms_by_ωB97M-V_kJ_per_mol": -91.6, "note": "By ωB97M-V, with the thermal terms, it lies under a neighbouring minimum, and so is no barrier from that side.", "centre": "Si2", "centre's_charge": 1.46, "centre's_neighbours": [{"atoms": "Si2–N5", "group": "NH₂(Si), which leaves", "length_ang": 2.507, "bond_order": 0.19, "charge": -0.97, "hydrogen_bonds_accepted": 0}, {"atoms": "Si2–N1", "group": "NH₃", "length_ang": 2.017, "bond_order": 0.43, "charge": -0.75, "hydrogen_bonds_accepted": 0, "angle_from_the_leaving_atom": 81}, {"atoms": "Si2–N3", "group": "NH₂", "length_ang": 1.791, "bond_order": 0.69, "charge": -1.0, "hydrogen_bonds_accepted": 1, "angle_from_the_leaving_atom": 172}, {"atoms": "Si2–Si4", "group": "SiH₃", "length_ang": 2.379, "bond_order": 0.86, "charge": 0.26, "angle_from_the_leaving_atom": 82}, {"atoms": "Si2–F7", "group": "F", "length_ang": 1.698, "bond_order": 0.5, "charge": -0.62, "hydrogen_bonds_accepted": 0, "angle_from_the_leaving_atom": 80}, {"atoms": "Si2–O10", "group": "OH", "length_ang": 1.744, "bond_order": 0.61, "charge": -0.89, "hydrogen_bonds_accepted": 1, "angle_from_the_leaving_atom": 85}]}, {"point": "the products' complex", "molecules": "Si₂H₉N₂OF + SiH₅N + 2 H₂O", "free_energy_at_25_C_kJ_per_mol": {"ωB97M-V": -72.1, "PBE0-D3(BJ)": -67.7, "r²SCAN-D4": -77.7, "LC-ωPBE-D3(BJ)": -69.8, "ωB97M-V in C-PCM": -66.5}, "energy_without_thermal_terms_by_ωB97M-V_kJ_per_mol": -143.1, "centre": "Si2", "centre's_charge": 1.48, "centre's_neighbours": [{"atoms": "Si2–N5", "group": "NH₂(Si), which leaves", "length_ang": 3.908, "bond_order": 0, "charge": -1.0, "hydrogen_bonds_accepted": 1}, {"atoms": "Si2–N1", "group": "NH₂", "length_ang": 1.743, "bond_order": 0.77, "charge": -1.01, "hydrogen_bonds_accepted": 1}, {"atoms": "Si2–N3", "group": "NH₃", "length_ang": 2.046, "bond_order": 0.39, "charge": -0.77, "hydrogen_bonds_accepted": 0}, {"atoms": "Si2–Si4", "group": "SiH₃", "length_ang": 2.354, "bond_order": 0.88, "charge": 0.28}, {"atoms": "Si2–F7", "group": "F", "length_ang": 1.724, "bond_order": 0.48, "charge": -0.65, "hydrogen_bonds_accepted": 0}, {"atoms": "Si2–O10", "group": "OH", "length_ang": 1.675, "bond_order": 0.71, "charge": -0.89, "hydrogen_bonds_accepted": 1}]}], "no_reactants'_complex": "By ωB97M-V at 25 °C, the lowest that was found lies above both the separate reactants and a saddle or held point that leads on from it, so it's left out, and the path starts from the separate reactants.", "another_path": {"mechanism": "associative: the centre takes a new group, and the bond breaks afterwards", "points": [{"point": "saddle 7", "what": "Between the two ends of its descents, Si2–O10 forms.", "unstable_mode_per_cm": "44i", "that_mode_mostly_changes": ["Si2–O10"], "free_energy_at_25_C_kJ_per_mol": {"ωB97M-V": 27.5, "PBE0-D3(BJ)": 32.3, "r²SCAN-D4": 27.8, "LC-ωPBE-D3(BJ)": 25.3, "ωB97M-V in C-PCM": 43.1}, "energy_without_thermal_terms_by_ωB97M-V_kJ_per_mol": -36.2, "centre": "Si2", "centre's_charge": 1.36, "centre's_neighbours": [{"atoms": "Si2–N5", "group": "NH(Si), which leaves", "length_ang": 1.708, "bond_order": 0.85, "charge": -1.17, "hydrogen_bonds_accepted": 0}, {"atoms": "Si2–N1", "group": "NH₂", "length_ang": 1.707, "bond_order": 0.85, "charge": -1.05, "hydrogen_bonds_accepted": 0, "angle_from_the_leaving_atom": 115}, {"atoms": "Si2–N3", "group": "NH₃", "length_ang": 1.893, "bond_order": 0.55, "charge": -0.76, "hydrogen_bonds_accepted": 0, "angle_from_the_leaving_atom": 101}, {"atoms": "Si2–Si4", "group": "SiH₃", "length_ang": 2.341, "bond_order": 0.92, "charge": 0.34, "angle_from_the_leaving_atom": 116}, {"atoms": "Si2–O10", "group": "OH₂", "length_ang": 2.733, "bond_order": 0.08, "charge": -0.78, "hydrogen_bonds_accepted": 0, "angle_from_the_leaving_atom": 80}]}, {"point": "intermediate 6", "what": "an adduct", "molecules": "Si₃H₁₄N₃O⁺ + F⁻ + 2 H₂O", "free_energy_at_25_C_kJ_per_mol": {"ωB97M-V": 0.9, "PBE0-D3(BJ)": 0.6, "r²SCAN-D4": -7.0, "LC-ωPBE-D3(BJ)": -2.5, "ωB97M-V in C-PCM": 3.3}, "energy_without_thermal_terms_by_ωB97M-V_kJ_per_mol": -66.9, "centre": "Si2", "centre's_charge": 1.38, "centre's_neighbours": [{"atoms": "Si2–N5", "group": "NH(Si), which leaves", "length_ang": 1.74, "bond_order": 0.76, "charge": -1.18, "hydrogen_bonds_accepted": 0}, {"atoms": "Si2–N1", "group": "NH₂", "length_ang": 1.723, "bond_order": 0.82, "charge": -1.04, "hydrogen_bonds_accepted": 0, "angle_from_the_leaving_atom": 123}, {"atoms": "Si2–N3", "group": "NH₃", "length_ang": 2.044, "bond_order": 0.41, "charge": -0.77, "hydrogen_bonds_accepted": 0, "angle_from_the_leaving_atom": 89}, {"atoms": "Si2–Si4", "group": "SiH₃", "length_ang": 2.361, "bond_order": 0.88, "charge": 0.27, "angle_from_the_leaving_atom": 118}, {"atoms": "Si2–O10", "group": "OH₂", "length_ang": 1.861, "bond_order": 0.44, "charge": -0.75, "hydrogen_bonds_accepted": 0, "angle_from_the_leaving_atom": 90}]}, {"point": "saddle 8", "what": "Between the two ends of its descents, H11 moves from O8 to O9, H24 moves from O10 to O8 and H26 moves from O9 to F7.", "unstable_mode_per_cm": "569i", "that_mode_mostly_changes": ["O9–H11", "O8–H11"], "free_energy_at_25_C_kJ_per_mol": {"ωB97M-V": 27.9, "PBE0-D3(BJ)": 21.4, "r²SCAN-D4": 9.7, "LC-ωPBE-D3(BJ)": 22.0, "ωB97M-V in C-PCM": 34.4}, "energy_without_thermal_terms_by_ωB97M-V_kJ_per_mol": -32.9, "centre": "Si2", "centre's_charge": 1.4, "centre's_neighbours": [{"atoms": "Si2–N5", "group": "NH(Si), which leaves", "length_ang": 1.745, "bond_order": 0.75, "charge": -1.18, "hydrogen_bonds_accepted": 0}, {"atoms": "Si2–N1", "group": "NH₂", "length_ang": 1.731, "bond_order": 0.81, "charge": -1.04, "hydrogen_bonds_accepted": 0, "angle_from_the_leaving_atom": 123}, {"atoms": "Si2–N3", "group": "NH₃", "length_ang": 2.129, "bond_order": 0.35, "charge": -0.77, "hydrogen_bonds_accepted": 0, "angle_from_the_leaving_atom": 86}, {"atoms": "Si2–Si4", "group": "SiH₃", "length_ang": 2.361, "bond_order": 0.86, "charge": 0.25, "angle_from_the_leaving_atom": 117}, {"atoms": "Si2–O10", "group": "OH", "length_ang": 1.765, "bond_order": 0.54, "charge": -0.87, "hydrogen_bonds_accepted": 1, "angle_from_the_leaving_atom": 91}], "other_changing_bonds": [{"atoms": "F7–H26", "length_ang": 1.378, "bond_order": 0.23}, {"atoms": "O8–H11", "length_ang": 1.151, "bond_order": 0.48}, {"atoms": "O8–H24", "length_ang": 1.06, "bond_order": 0.6}, {"atoms": "O9–H11", "length_ang": 1.279, "bond_order": 0.36}, {"atoms": "O9–H26", "length_ang": 1.056, "bond_order": 0.61}, {"atoms": "O10–H24", "length_ang": 1.441, "bond_order": 0.24}], "other_imaginary_modes_counted_as_real_per_cm": ["5i"]}, {"point": "intermediate 7", "what": "an adduct", "molecules": "Si₃H₁₃N₃O + HF + 2 H₂O", "free_energy_at_25_C_kJ_per_mol": {"ωB97M-V": -3.7, "PBE0-D3(BJ)": -6.2, "r²SCAN-D4": -7.9, "LC-ωPBE-D3(BJ)": -8.0, "ωB97M-V in C-PCM": -1.1}, "energy_without_thermal_terms_by_ωB97M-V_kJ_per_mol": -72.1, "centre": "Si2", "centre's_charge": 1.38, "centre's_neighbours": [{"atoms": "Si2–N5", "group": "NH(Si), which leaves", "length_ang": 1.742, "bond_order": 0.77, "charge": -1.17, "hydrogen_bonds_accepted": 0}, {"atoms": "Si2–N1", "group": "NH₂", "length_ang": 1.753, "bond_order": 0.76, "charge": -0.99, "hydrogen_bonds_accepted": 1, "angle_from_the_leaving_atom": 123}, {"atoms": "Si2–N3", "group": "NH₃", "length_ang": 2.053, "bond_order": 0.41, "charge": -0.77, "hydrogen_bonds_accepted": 0, "angle_from_the_leaving_atom": 89}, {"atoms": "Si2–Si4", "group": "SiH₃", "length_ang": 2.363, "bond_order": 0.88, "charge": 0.27, "angle_from_the_leaving_atom": 118}, {"atoms": "Si2–O10", "group": "OH", "length_ang": 1.812, "bond_order": 0.5, "charge": -0.83, "hydrogen_bonds_accepted": 1, "angle_from_the_leaving_atom": 93}]}, {"point": "saddle 9", "what": "Between the two ends of its descents, H12 moves from F7 to O8 and H14 moves from O8 to N3.", "unstable_mode_per_cm": "663i", "that_mode_mostly_changes": ["N3–H14", "O8–H14", "F7–H12", "O8–H12"], "free_energy_at_25_C_kJ_per_mol": {"ωB97M-V": 2.5, "PBE0-D3(BJ)": -4.6, "r²SCAN-D4": -13.1, "LC-ωPBE-D3(BJ)": -3.7, "ωB97M-V in C-PCM": 5.8}, "energy_without_thermal_terms_by_ωB97M-V_kJ_per_mol": -57.2, "centre": "Si2", "centre's_charge": 1.41, "centre's_neighbours": [{"atoms": "Si2–N5", "group": "NH(Si), which leaves", "length_ang": 1.733, "bond_order": 0.79, "charge": -1.16, "hydrogen_bonds_accepted": 0}, {"atoms": "Si2–N1", "group": "NH₃", "length_ang": 2.205, "bond_order": 0.32, "charge": -0.78, "hydrogen_bonds_accepted": 0, "angle_from_the_leaving_atom": 85}, {"atoms": "Si2–N3", "group": "NH₂", "length_ang": 1.798, "bond_order": 0.67, "charge": -0.93, "hydrogen_bonds_accepted": 1, "angle_from_the_leaving_atom": 121}, {"atoms": "Si2–Si4", "group": "SiH₃", "length_ang": 2.355, "bond_order": 0.89, "charge": 0.28, "angle_from_the_leaving_atom": 121}, {"atoms": "Si2–O10", "group": "OH", "length_ang": 1.715, "bond_order": 0.62, "charge": -0.95, "hydrogen_bonds_accepted": 0, "angle_from_the_leaving_atom": 93}], "other_changing_bonds": [{"atoms": "N3–H14", "length_ang": 1.413, "bond_order": 0.33}, {"atoms": "F7–H12", "length_ang": 1.202, "bond_order": 0.35}, {"atoms": "O8–H12", "length_ang": 1.151, "bond_order": 0.48}, {"atoms": "O8–H14", "length_ang": 1.128, "bond_order": 0.52}]}, {"point": "intermediate 8", "what": "an adduct", "molecules": "Si₃H₁₄N₃O⁺ + F⁻ + 2 H₂O", "free_energy_at_25_C_kJ_per_mol": {"ωB97M-V": -43.5, "PBE0-D3(BJ)": -44.8, "r²SCAN-D4": -51.4, "LC-ωPBE-D3(BJ)": -48.8, "ωB97M-V in C-PCM": -33.5}, "energy_without_thermal_terms_by_ωB97M-V_kJ_per_mol": -120.6, "centre": "Si2", "centre's_charge": 1.39, "centre's_neighbours": [{"atoms": "Si2–N5", "group": "NH(Si), which leaves", "length_ang": 1.736, "bond_order": 0.78, "charge": -1.18, "hydrogen_bonds_accepted": 0}, {"atoms": "Si2–N1", "group": "NH₃", "length_ang": 1.997, "bond_order": 0.45, "charge": -0.77, "hydrogen_bonds_accepted": 0, "angle_from_the_leaving_atom": 92}, {"atoms": "Si2–N3", "group": "NH₃", "length_ang": 2.031, "bond_order": 0.41, "charge": -0.77, "hydrogen_bonds_accepted": 0, "angle_from_the_leaving_atom": 90}, {"atoms": "Si2–Si4", "group": "SiH₃", "length_ang": 2.363, "bond_order": 0.88, "charge": 0.28, "angle_from_the_leaving_atom": 119}, {"atoms": "Si2–O10", "group": "OH", "length_ang": 1.653, "bond_order": 0.76, "charge": -0.94, "hydrogen_bonds_accepted": 0, "angle_from_the_leaving_atom": 122}]}, {"point": "saddle 10", "what": "Between the two ends of its descents, Si2–F7 forms.", "unstable_mode_per_cm": "98i", "that_mode_mostly_changes": ["Si2–F7"], "free_energy_at_25_C_kJ_per_mol": {"ωB97M-V": -18.8, "PBE0-D3(BJ)": -11.1, "r²SCAN-D4": -20.2, "LC-ωPBE-D3(BJ)": -18.7, "ωB97M-V in C-PCM": -12.0}, "energy_without_thermal_terms_by_ωB97M-V_kJ_per_mol": -91.3, "centre": "Si2", "centre's_charge": 1.39, "centre's_neighbours": [{"atoms": "Si2–N5", "group": "NH(Si), which leaves", "length_ang": 1.747, "bond_order": 0.74, "charge": -1.19, "hydrogen_bonds_accepted": 0}, {"atoms": "Si2–N1", "group": "NH₃", "length_ang": 2.029, "bond_order": 0.41, "charge": -0.76, "hydrogen_bonds_accepted": 0, "angle_from_the_leaving_atom": 95}, {"atoms": "Si2–N3", "group": "NH₃", "length_ang": 2.032, "bond_order": 0.41, "charge": -0.76, "hydrogen_bonds_accepted": 0, "angle_from_the_leaving_atom": 95}, {"atoms": "Si2–Si4", "group": "SiH₃", "length_ang": 2.356, "bond_order": 0.9, "charge": 0.33, "angle_from_the_leaving_atom": 110}, {"atoms": "Si2–F7", "group": "F", "length_ang": 2.404, "bond_order": 0.14, "charge": -0.67, "hydrogen_bonds_accepted": 2, "angle_from_the_leaving_atom": 177}, {"atoms": "Si2–O10", "group": "OH", "length_ang": 1.69, "bond_order": 0.67, "charge": -0.92, "hydrogen_bonds_accepted": 0, "angle_from_the_leaving_atom": 100}]}, "intermediate 3", "saddle 4", "intermediate 4", "saddle 5", "intermediate 5", "saddle 6", "the products' complex"]}, "a_third_path": {"mechanism": "associative: the centre takes a new group, and the bond breaks afterwards", "points": [{"point": "saddle 11", "what": "Between the two ends of its descents, Si2–O10 forms and H24 moves from O10 to F7.", "unstable_mode_per_cm": "96i", "that_mode_mostly_changes": ["Si2–O10"], "free_energy_at_25_C_kJ_per_mol": {"ωB97M-V": 31.4, "PBE0-D3(BJ)": 34.9, "r²SCAN-D4": 30.9, "LC-ωPBE-D3(BJ)": 27.7, "ωB97M-V in C-PCM": 35.0}, "energy_without_thermal_terms_by_ωB97M-V_kJ_per_mol": -33.8, "centre": "Si2", "centre's_charge": 1.33, "centre's_neighbours": [{"atoms": "Si2–N5", "group": "NH(Si), which leaves", "length_ang": 1.724, "bond_order": 0.78, "charge": -1.19, "hydrogen_bonds_accepted": 0}, {"atoms": "Si2–N1", "group": "NH₂", "length_ang": 1.704, "bond_order": 0.89, "charge": -1.02, "hydrogen_bonds_accepted": 0, "angle_from_the_leaving_atom": 121}, {"atoms": "Si2–N3", "group": "NH₃", "length_ang": 1.924, "bond_order": 0.5, "charge": -0.77, "hydrogen_bonds_accepted": 0, "angle_from_the_leaving_atom": 97}, {"atoms": "Si2–Si4", "group": "SiH₃", "length_ang": 2.342, "bond_order": 0.93, "charge": 0.35, "angle_from_the_leaving_atom": 115}, {"atoms": "Si2–O10", "group": "OH₂", "length_ang": 2.347, "bond_order": 0.2, "charge": -0.78, "hydrogen_bonds_accepted": 0, "angle_from_the_leaving_atom": 88}], "other_changing_bonds": [{"atoms": "F7–H24", "length_ang": 1.461, "bond_order": 0.19}, {"atoms": "O10–H24", "length_ang": 1.029, "bond_order": 0.66}]}, "intermediate 7", "saddle 9", "intermediate 8", "saddle 10", "intermediate 3", "saddle 4", "intermediate 4", "saddle 5", "intermediate 5", "saddle 6", "the products' complex"]}, "net_reaction": {"about": "That bond's reaction with the neutral reagent, between separate molecules in the continuum with no explicit water, each at 1 mol/L but for water, which is pure. Against eight measured equilibria, ωB97M-V's net reactions are 28 kJ/mol (109%) too favourable for the four in which HF replaces a borate's OH, and 6 (47%) off on average for the rest. Against the NBS tables (Wagman et al., J. Phys. Chem. Ref. Data 11, Suppl. 2, 1982), ωB97M-V in SMD hydrates a lone HF 14 kJ/mol (43%) too weakly, and a water 4 kJ/mol (16%) too strongly, which by itself makes the side with HF too high.", "smiles": "F + N[Si](N)([SiH3])N[SiH3] >> N[SiH3] + N[Si](N)(F)[SiH3]", "free_energy_at_25_C_kJ_per_mol": {"ωB97M-V": -82.6, "PBE0-D3(BJ)": -77.0, "r²SCAN-D4": -87.1, "LC-ωPBE-D3(BJ)": -77.0, "CCSD(T)": -79.5, "ωB97M-V in C-PCM": -83.4}, "energy_without_thermal_terms_by_ωB97M-V_kJ_per_mol": -75.5}, "other_saddles_or_held_points": {"about": "These are the structures' own B3LYP-D4 energies, with no thermal terms, above the separate reactants. None is on the paths above.", "list": [{"between": ["the products' complex", "an adduct"], "is_a_saddle": true, "energy_kJ_per_mol": -64.2, "changing_bonds_ang": ["Si–N 2.53"]}, {"between": ["the products' complex", "intermediate 4"], "is_a_saddle": true, "energy_kJ_per_mol": -52.5, "changing_bonds_ang": ["N–H 1.08", "Si–N 2.67"]}, {"between": ["intermediate 1", "an adduct"], "is_a_saddle": true, "energy_kJ_per_mol": -29.5, "changing_bonds_ang": ["N–H 1.21", "O–H 1.32"]}, {"between": ["an adduct", "an adduct"], "is_a_saddle": true, "energy_kJ_per_mol": -29.3, "changing_bonds_ang": ["N–H 1.16", "O–H 1.40"]}]}, "starts_in_the_search": 9461, "series": ["Si–NHSiH₃, with NH₂ or SiH₃ on the centre, in which what changes is the number of SiH₃ groups on the centre", "Si(SiH₃)(NH₂)₂–NHSiH₃ with each etchant"], "structures_ang": {"the separate cluster": ["N -1.863 0.759 1.102", "Si -0.339 0.239 0.487", "N 1.097 1.177 0.689", "Si 0.111 -1.832 1.507", "N -0.532 0.161 -1.229", "Si 0.711 0.241 -2.428", "H -2.314 1.584 0.705", "H -2.051 0.699 2.101", "H 1.603 1.142 1.572", "H 1.153 2.115 0.291", "H 0.296 -1.729 2.983", "H -1.001 -2.795 1.269", "H 1.352 -2.442 0.951", "H -1.458 -0.099 -1.568", "H 1.833 -0.691 -2.141", "H 0.105 -0.131 -3.733", "H 1.297 1.601 -2.558"], "saddle 1": ["N 0.546 1.198 -1.220", "Si -0.276 0.675 0.381", "N -1.133 2.138 0.781", "Si -2.017 -0.869 0.204", "N 0.923 0.649 1.613", "Si 0.911 1.559 3.084", "F 0.701 -1.159 -0.280", "O 1.319 -3.020 1.492", "O 0.387 -2.133 -2.695", "O -0.827 0.179 -3.528", "H -0.016 0.931 -2.060", "H 1.461 0.750 -1.337", "H -2.125 2.227 0.572", "H -0.689 3.055 0.784", "H -2.145 -1.424 -1.168", "H -1.793 -2.000 1.143", "H -3.338 -0.267 0.552", "H 1.623 -0.088 1.550", "H -0.307 1.335 3.907", "H 2.090 1.115 3.872", "H 1.030 3.023 2.858", "H 0.682 2.214 -1.261", "H 1.103 -2.319 0.827", "H 2.286 -3.070 1.491", "H 1.265 -2.260 -3.085", "H 0.555 -1.804 -1.773", "H -0.437 -0.709 -3.327", "H -1.778 0.073 -3.377"], "intermediate 1": ["N -0.827 -1.628 2.026", "Si 0.423 -0.439 0.939", "N 0.212 -1.553 -0.396", "Si 2.181 -0.709 2.480", "N -0.693 0.876 1.144", "Si -0.522 2.480 0.523", "F 1.465 0.588 -0.038", "O -0.874 0.882 -3.742", "O 1.759 0.871 -2.786", "O -2.049 -0.602 -1.768", "H -1.744 -1.740 1.580", "H -1.003 -1.253 2.964", "H -0.452 -2.573 2.162", "H 0.926 -1.518 -1.122", "H 2.609 0.612 3.024", "H 3.377 -1.313 1.826", "H 1.847 -1.571 3.651", "H -1.545 0.720 1.679", "H -1.713 3.244 0.984", "H -0.491 2.545 -0.960", "H 0.689 3.179 1.027", "H -0.016 -2.527 -0.203", "H -0.967 0.380 -4.566", "H -1.343 0.338 -3.057", "H 0.841 0.877 -3.138", "H 1.650 0.775 -1.821", "H -2.484 0.004 -1.148", "H -1.258 -0.946 -1.263"], "saddle 2": ["N 1.606 -0.049 -0.438", "Si 0.346 -0.456 1.055", "N -0.017 -2.043 0.162", "Si 2.054 -0.525 2.669", "N -0.605 0.913 0.640", "Si -2.103 1.384 1.367", "F -0.795 -0.936 2.272", "O 0.081 0.156 -2.819", "O -0.044 2.638 -1.883", "O -1.437 -1.556 -2.021", "H 2.054 0.862 -0.293", "H 1.137 -0.003 -1.375", "H 2.372 -0.726 -0.519", "H -0.524 -2.702 0.760", "H 3.382 -0.077 2.167", "H 2.214 -1.913 3.187", "H 1.682 0.342 3.820", "H -0.318 1.509 -0.142", "H -3.186 0.382 1.192", "H -2.529 2.635 0.684", "H -1.984 1.669 2.819", "H -0.647 -1.856 -0.717", "H 0.380 -0.045 -3.716", "H -0.699 -0.679 -2.473", "H -0.038 1.739 -2.320", "H -0.913 3.012 -2.086", "H -2.283 -1.136 -1.807", "H 0.813 -2.537 -0.184"], "intermediate 2": ["N 1.575 -0.071 -0.457", "Si 0.353 -0.444 1.050", "N -0.021 -2.069 0.195", "Si 2.071 -0.506 2.654", "N -0.619 0.907 0.627", "Si -2.108 1.382 1.372", "F -0.776 -0.922 2.283", "O 0.164 0.239 -2.792", "O -0.040 2.653 -1.864", "O -1.499 -1.557 -2.091", "H 2.046 0.829 -0.316", "H 1.088 -0.003 -1.402", "H 2.326 -0.763 -0.551", "H -0.524 -2.711 0.815", "H 3.392 -0.044 2.145", "H 2.244 -1.896 3.162", "H 1.699 0.351 3.812", "H -0.341 1.500 -0.162", "H -3.189 0.373 1.226", "H -2.549 2.622 0.680", "H -1.968 1.687 2.818", "H -0.638 -1.909 -0.654", "H 0.594 0.115 -3.650", "H -0.859 -0.821 -2.440", "H 0.019 1.740 -2.310", "H -0.911 2.999 -2.105", "H -2.335 -1.108 -1.900", "H 0.808 -2.572 -0.144"], "saddle 3": ["N 0.352 1.304 -0.897", "Si 0.450 -0.223 0.234", "N 0.147 -1.287 -1.424", "Si -0.871 -1.667 1.518", "N 2.148 -0.624 0.241", "Si 3.327 -0.076 1.375", "F 0.611 0.886 1.535", "O -2.573 -0.655 -2.229", "O -1.683 3.084 0.285", "O -2.080 0.564 -0.042", "H -0.153 1.173 -1.779", "H -2.632 0.003 -2.937", "H -0.115 2.094 -0.422", "H 0.795 -1.045 -2.183", "H -1.790 -2.506 0.698", "H -0.020 -2.631 2.286", "H -1.693 -0.952 2.531", "H 2.494 -1.292 -0.446", "H 3.556 1.392 1.319", "H 4.610 -0.749 1.040", "H 2.986 -0.411 2.783", "H -0.814 -1.169 -1.804", "H 1.302 1.607 -1.141", "H -2.704 0.247 0.625", "H -1.928 2.091 0.212", "H -1.555 3.247 1.231", "H -2.447 -0.116 -1.358", "H 0.278 -2.289 -1.253"], "intermediate 3": ["N -1.775 1.425 0.838", "Si -0.674 -0.003 -0.096", "N 0.311 -1.481 -1.020", "Si -2.480 -0.256 -1.702", "N 0.561 0.076 1.233", "Si 0.375 -0.674 2.774", "F -1.515 -1.224 0.836", "O 2.787 1.007 -1.783", "O 3.112 -0.869 0.271", "O 0.207 1.224 -0.998", "H -2.306 2.027 0.202", "H 1.844 1.123 -1.490", "H -1.180 2.047 1.394", "H 0.341 -1.362 -2.036", "H -2.571 -1.639 -2.275", "H -2.433 0.641 -2.907", "H -3.831 -0.001 -1.106", "H 1.030 0.983 1.278", "H 1.504 -0.219 3.636", "H -0.877 -0.339 3.510", "H 0.455 -2.154 2.683", "H 1.287 -1.551 -0.708", "H -2.452 1.008 1.483", "H -0.260 1.545 -1.781", "H 3.185 -0.232 -0.475", "H 2.273 -0.579 0.707", "H 3.209 1.865 -1.627", "H -0.126 -2.389 -0.840"], "saddle 4": ["N -1.748 0.325 -0.038", "Si -0.306 -1.013 -0.102", "N 0.230 -0.225 -1.844", "Si -0.946 -2.016 1.989", "N 0.860 0.303 0.723", "Si 2.514 -0.196 1.115", "F 1.035 -2.081 -0.297", "O -1.402 2.760 -1.700", "O 1.000 2.314 -0.797", "O -1.405 -2.040 -0.995", "H -2.639 -0.134 -0.248", "H -1.828 3.493 -1.233", "H -1.668 1.130 -0.689", "H -0.566 -0.144 -2.481", "H -0.783 -3.505 1.959", "H -2.390 -1.803 2.339", "H -0.204 -1.577 3.218", "H 0.412 0.642 1.582", "H 2.556 -1.410 1.958", "H 3.269 -0.391 -0.140", "H 3.136 0.919 1.876", "H 0.898 -0.850 -2.301", "H -1.853 0.739 0.893", "H -1.040 -2.921 -1.150", "H 0.954 1.308 0.044", "H 1.696 2.939 -0.551", "H -0.457 2.728 -1.348", "H 0.673 0.707 -1.782"], "intermediate 4": ["N -1.745 0.328 0.022", "Si -0.320 -1.019 -0.118", "N 0.236 -0.131 -1.772", "Si -0.920 -2.073 1.954", "N 0.888 0.299 0.797", "Si 2.562 -0.234 1.141", "F 1.034 -2.062 -0.327", "O -1.501 2.737 -1.662", "O 0.914 2.413 -0.870", "O -1.416 -2.007 -1.037", "H -2.643 -0.131 -0.157", "H -1.906 3.480 -1.191", "H -1.696 1.141 -0.626", "H -0.532 -0.099 -2.447", "H -0.732 -3.555 1.880", "H -2.362 -1.882 2.317", "H -0.166 -1.645 3.178", "H 0.446 0.589 1.677", "H 2.550 -1.477 1.936", "H 3.271 -0.391 -0.143", "H 3.205 0.844 1.931", "H 0.985 -0.665 -2.218", "H -1.816 0.732 0.961", "H -1.051 -2.877 -1.247", "H 0.958 1.202 0.218", "H 1.693 2.896 -1.179", "H -0.518 2.734 -1.378", "H 0.581 0.852 -1.637"], "saddle 5": ["N -1.698 0.328 0.006", "Si -0.381 -0.996 -0.172", "N 0.256 -0.125 -1.858", "Si -0.873 -2.135 1.887", "N 0.897 0.296 0.762", "Si 2.587 -0.258 1.009", "F 0.987 -2.034 -0.437", "O -1.408 2.252 -1.579", "O 0.926 2.906 -0.547", "O -1.465 -1.968 -1.120", "H -2.617 -0.096 -0.141", "H -2.181 2.833 -1.582", "H -1.614 1.333 -0.789", "H 0.172 -0.804 -2.617", "H -0.592 -3.605 1.821", "H -2.319 -2.045 2.275", "H -0.140 -1.670 3.113", "H 0.485 0.504 1.679", "H 2.584 -1.521 1.770", "H 3.230 -0.380 -0.313", "H 3.278 0.791 1.798", "H 1.235 0.173 -1.853", "H -1.729 0.725 0.949", "H -1.071 -2.805 -1.402", "H 0.913 1.225 0.286", "H 0.832 3.596 0.126", "H 0.008 2.787 -0.939", "H -0.301 0.696 -2.129"], "intermediate 5": ["N -1.222 -0.344 -0.989", "Si 0.010 0.762 -0.251", "N -0.806 2.383 -1.141", "Si 1.804 2.176 0.563", "N 0.953 -0.875 0.578", "Si 1.933 -1.895 -0.527", "F 1.018 0.538 -1.664", "O -1.458 -2.851 0.011", "O -2.169 -1.310 2.289", "O -1.020 0.943 1.158", "H -1.138 -0.407 -2.003", "H 0.213 -1.433 1.016", "H -2.179 -0.049 -0.790", "H -1.771 2.212 -1.439", "H 1.569 2.849 1.885", "H 3.092 1.433 0.747", "H 2.136 3.298 -0.373", "H 1.537 -0.569 1.365", "H 3.164 -1.150 -0.855", "H 1.147 -2.244 -1.721", "H 2.292 -3.133 0.208", "H -0.835 3.208 -0.534", "H -1.373 -1.941 -0.440", "H -0.651 1.504 1.854", "H -1.785 -0.480 1.917", "H -2.009 -1.966 1.577", "H -2.171 -3.308 -0.460", "H -0.282 2.650 -1.980"], "saddle 6": ["N -1.276 1.087 -0.913", "Si -0.517 -0.339 0.294", "N -2.046 -1.265 0.188", "Si 0.668 -1.294 -1.534", "N 1.441 1.228 0.286", "Si 1.330 2.515 1.479", "F -0.973 0.731 1.532", "O -2.960 -1.090 -2.392", "O 3.137 -1.150 1.603", "O 0.430 -1.287 1.410", "H -1.789 0.657 -1.692", "H -3.903 -0.873 -2.365", "H -0.577 1.714 -1.321", "H -2.792 -0.915 0.794", "H 0.198 -2.680 -1.844", "H 0.520 -0.525 -2.808", "H 2.138 -1.410 -1.303", "H 1.620 1.577 -0.660", "H 1.251 1.909 2.824", "H 0.143 3.346 1.181", "H 2.526 3.401 1.442", "H 2.199 0.573 0.503", "H -1.943 1.682 -0.412", "H 0.139 -1.208 2.331", "H 3.499 -1.657 0.861", "H 2.155 -1.261 1.525", "H -2.693 -1.214 -1.427", "H -1.925 -2.252 0.419"], "the products' complex": ["N -1.262 -0.205 2.136", "Si -0.400 0.555 0.826", "N -2.220 0.897 -0.043", "Si 0.134 2.848 0.801", "N 2.500 -1.163 -1.151", "Si 3.461 0.243 -1.532", "F 1.126 0.201 1.544", "O -1.947 -2.898 1.318", "O -1.622 -2.371 -1.452", "O -0.079 -0.319 -0.566", "H -1.683 -1.998 1.629", "H 0.863 -0.627 -0.694", "H -0.743 -0.327 3.005", "H -2.114 1.331 -0.965", "H -0.952 3.737 0.296", "H 1.328 3.097 -0.057", "H 0.483 3.327 2.169", "H 2.332 -1.808 -1.926", "H 2.730 1.024 -2.558", "H 4.817 -0.067 -2.061", "H 3.609 1.036 -0.291", "H -2.834 1.510 0.502", "H -2.219 0.073 2.348", "H -1.905 -2.819 0.341", "H -1.079 -1.583 -1.195", "H -2.412 -2.003 -1.876", "H 2.821 -1.713 -0.351", "H -2.733 0.022 -0.195"], "saddle 7": ["N -1.597 -0.532 0.399", "Si 0.043 -0.831 0.765", "N -0.235 -2.129 2.114", "Si 1.373 -1.984 -0.778", "N 0.829 0.393 1.661", "Si 2.047 1.564 1.265", "F -1.887 1.514 -1.672", "O -1.667 3.352 0.193", "O -2.087 -0.563 -3.276", "O 0.592 0.930 -1.252", "H -1.762 2.666 -0.519", "H -0.333 1.198 -1.510", "H -2.221 -1.331 0.285", "H -0.744 -2.957 1.777", "H 1.655 -3.364 -0.292", "H 2.671 -1.310 -1.024", "H 0.631 -2.097 -2.061", "H 0.411 0.553 2.583", "H 2.768 1.870 2.531", "H 3.012 1.015 0.291", "H 1.503 2.852 0.762", "H 0.648 -2.473 2.514", "H -1.821 0.190 -0.295", "H 1.060 0.771 -2.084", "H -1.357 -1.133 -2.991", "H -2.028 0.228 -2.678", "H -0.720 3.360 0.395", "H -0.786 -1.753 2.898"], "intermediate 6": ["N -1.858 -0.462 1.273", "Si -0.157 -0.511 1.005", "N -0.009 -1.799 2.586", "Si 0.727 -2.142 -0.456", "N 0.959 0.553 1.812", "Si 1.299 2.213 1.469", "F -2.399 0.961 -1.528", "O 1.211 0.844 -2.508", "O -1.172 0.897 -3.850", "O -0.344 0.735 -0.364", "H 0.423 0.875 -3.111", "H -1.306 0.844 -0.883", "H -2.343 -1.089 1.908", "H -0.554 -2.656 2.445", "H 0.721 -3.513 0.134", "H 2.138 -1.856 -0.845", "H -0.061 -2.211 -1.720", "H 1.424 0.206 2.649", "H 2.219 2.685 2.538", "H 1.979 2.426 0.164", "H 0.095 3.083 1.488", "H 0.954 -2.097 2.768", "H -2.492 -0.052 0.592", "H 0.349 0.783 -1.085", "H -1.387 0.064 -4.298", "H -1.718 0.896 -3.019", "H 1.654 1.699 -2.621", "H -0.351 -1.375 3.457"], "saddle 8": ["N -1.896 -0.491 1.352", "Si -0.206 -0.479 0.978", "N -0.003 -1.805 2.630", "Si 0.667 -2.171 -0.418", "N 0.942 0.548 1.799", "Si 1.335 2.176 1.388", "F -2.464 0.779 -1.846", "O 1.029 0.964 -2.385", "O -0.973 1.033 -3.748", "O -0.360 0.685 -0.340", "H 0.134 1.009 -3.108", "H -1.224 0.703 -0.843", "H -2.339 -1.165 1.968", "H -0.546 -2.665 2.509", "H 0.779 -3.527 0.201", "H 2.036 -1.837 -0.914", "H -0.176 -2.341 -1.640", "H 1.400 0.205 2.640", "H 2.275 2.663 2.436", "H 2.025 2.327 0.079", "H 0.169 3.099 1.379", "H 0.966 -2.097 2.786", "H -2.568 -0.075 0.713", "H 0.546 0.857 -1.448", "H -1.036 0.252 -4.319", "H -1.678 0.907 -2.971", "H 1.485 1.822 -2.383", "H -0.322 -1.376 3.505"], "intermediate 7": ["N -1.530 -0.074 -0.436", "Si 0.191 -0.314 -0.202", "N -0.277 -1.081 1.644", "Si 1.450 1.388 0.848", "N 0.995 -1.813 -0.579", "Si 1.699 -2.279 -2.086", "F -0.775 0.440 -3.885", "O -1.528 1.099 3.247", "O -2.386 2.231 0.894", "O 0.517 0.391 -1.838", "H -0.825 1.642 3.634", "H 1.403 0.743 -2.005", "H -2.174 -0.723 0.016", "H -0.741 -0.381 2.248", "H 2.730 1.605 0.110", "H 1.815 1.103 2.266", "H 0.738 2.699 0.841", "H 1.036 -2.533 0.141", "H 0.721 -2.372 -3.202", "H 2.786 -1.367 -2.530", "H 2.287 -3.631 -1.888", "H -0.901 -1.894 1.593", "H -1.842 0.081 -1.393", "H -0.236 0.408 -3.028", "H -2.057 1.449 0.363", "H -1.821 2.971 0.623", "H -1.833 1.605 2.454", "H 0.558 -1.392 2.150"], "saddle 9": ["N 2.038 -0.549 1.396", "Si 0.490 -0.469 -0.172", "N -0.620 -0.613 1.235", "Si 1.276 1.703 -0.635", "N 1.277 -1.866 -0.829", "Si 0.803 -2.730 -2.250", "F -2.614 2.789 0.953", "O -1.029 1.666 2.280", "O -2.739 1.439 -1.307", "O -0.723 -0.462 -1.384", "H 2.977 -0.417 1.011", "H -1.816 2.223 1.651", "H 2.055 -1.442 1.899", "H -0.858 0.645 1.833", "H 0.149 2.669 -0.770", "H 1.984 1.696 -1.949", "H 2.228 2.285 0.356", "H 2.114 -2.225 -0.376", "H 1.796 -3.826 -2.422", "H 0.826 -1.908 -3.487", "H -0.539 -3.359 -2.153", "H -1.540 -0.961 0.953", "H 1.910 0.182 2.102", "H -1.429 0.222 -1.330", "H -3.610 1.015 -1.331", "H -2.726 1.953 -0.459", "H -1.380 1.542 3.176", "H -0.299 -1.202 2.006"], "intermediate 8": ["N -0.277 0.290 1.140", "Si -0.246 -0.253 -0.782", "N -0.156 -0.743 -2.751", "Si -2.403 0.660 -1.089", "N -0.107 -1.934 -0.372", "Si 0.008 -2.825 1.110", "F 2.227 2.261 0.578", "O 2.454 0.360 2.328", "O -0.088 3.255 1.201", "O 1.087 0.676 -1.088", "H 0.609 0.107 1.644", "H 3.032 -0.320 1.952", "H -1.036 -0.132 1.685", "H -0.894 -1.379 -3.069", "H -3.249 0.452 0.120", "H -3.112 0.050 -2.249", "H -2.339 2.130 -1.330", "H -0.097 -2.564 -1.175", "H 1.275 -2.560 1.840", "H -0.058 -4.266 0.769", "H -1.101 -2.488 2.041", "H -0.213 0.094 -3.340", "H -0.407 1.315 1.212", "H 2.471 1.111 1.670", "H 0.837 2.978 0.947", "H 1.510 1.276 -0.407", "H -0.467 3.636 0.395", "H 0.740 -1.187 -2.982"], "saddle 10": ["N -1.799 0.923 -0.171", "Si -0.162 -0.136 0.391", "N 1.598 -1.119 0.643", "Si 0.911 1.879 0.974", "N -0.919 -0.830 1.805", "Si -1.879 -2.253 1.913", "F 0.832 0.732 -1.618", "O -0.859 2.328 -2.741", "O 3.240 -0.185 -1.777", "O -0.576 -1.293 -0.770", "H -2.104 1.591 0.543", "H -0.148 1.720 -2.396", "H -2.586 0.289 -0.331", "H 2.056 -0.903 1.534", "H 0.350 3.056 0.257", "H 0.758 2.182 2.434", "H 2.378 1.840 0.723", "H -0.744 -0.355 2.689", "H -3.081 -2.197 1.036", "H -1.143 -3.493 1.540", "H -2.335 -2.397 3.321", "H 1.430 -2.129 0.639", "H -1.659 1.453 -1.043", "H -0.241 -1.040 -1.644", "H 2.323 0.203 -1.814", "H 3.266 -0.842 -2.488", "H -1.189 1.900 -3.545", "H 2.281 -0.925 -0.105"], "saddle 11": ["N -0.857 -1.081 -1.425", "Si -0.170 -0.841 0.116", "N 1.545 -1.511 -0.444", "Si -0.654 -2.334 1.854", "N 0.375 0.714 0.622", "Si 0.843 1.267 2.183", "F -2.548 1.812 -0.982", "O -0.239 2.266 -1.962", "O 1.896 0.543 -2.493", "O -2.368 -0.142 0.549", "H -1.168 2.111 -1.596", "H -2.466 0.200 1.450", "H -1.804 -0.800 -1.654", "H 2.242 -1.480 0.307", "H 0.560 -3.059 2.321", "H -1.246 -1.627 3.020", "H -1.634 -3.343 1.371", "H 0.308 1.427 -0.113", "H -0.223 2.026 2.894", "H 2.030 2.155 2.089", "H 1.180 0.079 3.008", "H 1.884 -0.881 -1.199", "H -0.282 -1.196 -2.255", "H -2.474 0.681 -0.059", "H 1.160 1.175 -2.319", "H 2.700 1.082 -2.455", "H -0.129 3.225 -2.020", "H 1.538 -2.469 -0.810"]}, "run_times": ["search by a learned potential (OrbMol-v2) plus a model of solvation (28 atoms): 646 s on 32 vCPUs (AMD EPYC).", "convergence of saddles, with the descents to their ends, by B3LYP-D4 in C-PCM water, in PySCF, 16 runs (28 atoms): 299 to 1,197 s each on 8 vCPUs (AMD EPYC, Intel Xeon).", "relaxation of the lowest candidates by B3LYP-D4 in C-PCM water, in PySCF, 10 runs (28 atoms): 220 to 526 s each on 8 vCPUs (AMD EPYC).", "vibrations by B3LYP-D4 in C-PCM water, in PySCF, 22 runs (17 to 28 atoms): 169 to 1,232 s each on 16 vCPUs (AMD EPYC, Intel Xeon).", "def2-TZVPD single points in PySCF, in four functionals in SMD water, and in ωB97M-V also in C-PCM and a vacuum, 33 runs (2 to 28 atoms): 11 to 1,462 s each on 4 vCPUs (AMD EPYC, Intel Xeon).", "search by a learned potential (OrbMol-v2) plus a model of solvation, 3 runs (11 to 17 atoms): 79 to 238 s each on 16 vCPUs (AMD EPYC, Intel Xeon).", "relaxation of the lowest candidates by B3LYP-D4 in C-PCM water, in PySCF, 5 runs (2 to 17 atoms): 12 to 209 s each on 4 vCPUs (AMD EPYC, Intel Xeon).", "vibrations by B3LYP-D4 in C-PCM water, in PySCF, 4 runs (2 to 12 atoms): 7 to 199 s each on 4 vCPUs (AMD EPYC, Intel Xeon).", "search by a learned potential (OrbMol-v2) plus a model of solvation, 2 runs (2 to 7 atoms): 11 to 22 s each on 4 vCPUs (AMD EPYC)."]}